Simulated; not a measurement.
{"formula": "Tl3Pb2NpSe6", "space_group": "C2/m", "property": "magnetic ordering temperature, exchange couplings and magnons", "method": {"name": "r²SCAN+rVV10 fit to collinear orders' energies, with a classical Monte Carlo", "program": "The DFT code and UppASD 6.0.2", "known_error": "Our tests had too few crystals with such spins to give its error."}, "notes": ["These values belong to the calculated collinear order, which may well not be the real one, and another order would have others.", "The couplings are from the energies of collinear orders, with the relaxed crystal held. 10 runs were made, in cells of up to 24 atoms. The k-meshes have 30 to 32 points. The order's distortion, which is averaged out of the structure, is left out of these runs too. It lowers the calculated order, so the model can understate that order's stability and its ordering temperature.", "The Curie–Weiss temperature is much rougher than an ordering temperature, and can have the wrong sign where couplings compete.", "With the same couplings, quantum spins S would have mean-field and Curie–Weiss temperatures (S + 1)/S times as large as these classical ones.", "The remaining notes are on the crystal's structure and ground state.", "A partly filled 5f shell has several states in r²SCAN, and a calculation can end in one that is up to 0.1 eV per atom above the lowest, with another gap and another ranking of the magnetic orders.", "The ground state's moments on neptunium are the spins alone, without the orbital moments that spin–orbit coupling brings. The real moments on neptunium, and their order, may be quite different, or they may vanish.", "r²SCAN puts the filled 5f levels of neptunium too high and the empty ones too low, so the real gap may be much wider than r²SCAN's.", "r²SCAN+rVV10 can choose the wrong magnetic order, or give one to a crystal that really has none."], "caution": "Some of these results are doubtful; see the notes after them.", "values": {"neel_temperature_K": null}, "structure": {"cell": {"a": 7.51, "b": 12.854, "c": 7.798, "beta": 108.42}, "sites": [["Tl", "2a", 0, 0, 0], ["Tl", "4g", 0, 0.3269, 0], ["Pb", "4h", 0, 0.1638, 0.5], ["Np", "2d", 0, 0.5, 0.5], ["Se", "4i", 0.2714, 0, 0.7259], ["Se", "8j", 0.2221, 0.3472, 0.7118]], "relaxed_in": "r²SCAN+rVV10", "starting_structure": "a calculated one from the Alexandria database"}, "ground_state": {"method": "r²SCAN+rVV10", "program": "dft", "energy_above_hull_meV_per_atom": 21, "magnetic_order": "antiferromagnetic"}, "notes_on_the_results": {"notes": ["The fit is too poor for any of the figures below to be given as a value. Such a misfit comes from couplings of more than two spins, from orbitals that are filled differently in different orders, or from longer couplings than could be fitted.", "They are fitted to E = −Σ J e·e over pairs of unit vectors, so a positive J favours parallel spins. There are 4 couplings, out to 9.0 Å, which take in those of longer bonds. Of the couplings, 1 is too small to tell from none, and taken as none. The fit misses the energies by 8.4 meV per spin, where those energies span 72 meV per spin. The spins are Np 2.0 μB, as their shares of the net moment when all are parallel. Spin–orbit coupling is left out, and the functional describes the f moments of Np badly, so what follows may be far from the truth.", "The chief couplings in meV, each with the first atom's number of such neighbours and how their spins lie: Np–Np +4.9 (4 at 7.44 Å, half opposed), +10.5 (2 at 7.80 Å, parallel), −25.4 (2 at 8.96 Å, opposed).", "All of one atom's couplings add up to: Np +71.8 meV. In such a sum each counts as positive where it favours this order. In the model, parallel spins lie 41 meV per spin above this order, with the structure held.", "Cooled in UppASD, the model ends in a spiral or canted state, 1.6 meV per spin below this order. That gain is 4.2% of the cooled state's energy. In that state the Np–Np pairs at 7.44 Å that are opposed in this order have a mean cosine of +0.31, and the Np–Np pairs at 7.44 Å that are parallel in this order have a mean cosine of +0.31. The gain is under twice what the fit misses its own energies by, so it doesn't show which state is really lower.", "In a classical Monte Carlo (UppASD) the cooled state orders at 149 K, against 287 K in mean field. That state isn't the collinear order that was calculated. The order's stiffness depends on distant couplings, which stand in for all longer ones, so the Monte Carlo's figure is rough. The Curie–Weiss temperature is −39 K for these classical spins.", "The remaining notes are on the crystal's structure and ground state.", "In its magnetic order, a distortion shifts atoms by up to 0.02 Å, which is averaged out in the structure that is given.", "The ground state's band edges weren't searched for again with spin–orbit coupling, so its gap with that may be too wide."]}, "run_times": {"this_property": ["r²SCAN+rVV10 single point, 10 runs (24 atoms, spin-polarised): from 80 s (30 k-points) to 5.7 min (32 k-points) on 16 vCPUs, summing to 36 min.", "UppASD, classical Heisenberg Monte Carlo temperature scan with the model's ground state (2 spins and 8 couplings per cell, supercells of some thousands of spins): 34 s on 16 vCPUs (AMD EPYC).", "Together these used 9.8 vCPU-hours."]}}